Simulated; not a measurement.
{"formula": "RbAgUS3", "space_group": "Cmcm", "property": "orbital make-up of the electronic states", "method": {"name": "r²SCAN+rVV10, with Löwdin's projections of the states", "program": "our DFT code", "known_error": "In our tests on 61 crystals, our DFT code and VASP agreed within 0.05 eV on a centre and 1 point on a share nine times in ten, but another choice of orbitals often changes a share by 10 to 60% of itself, and typically moves a centre by 0.1 eV, or by 0.3 for an early metal's d and 0.7 for a metal's p."}, "notes": ["Our DFT code projects the states on free atoms' orbitals, made orthogonal by Löwdin's method, and our own script averages over energy, so counts and shares are approximate.", "A shell's centre is the mean energy of the middle 80% of its filled states, over all its element's atoms, and its marks are the means around their 10% and 90% points. Its count includes its share of the bonds, so a formally empty shell has one too.", "Energies are from the valence-band top, and states are counted down to −12 eV, or −17 for Rb 4p, U 6d and S 3p. A shell may have gaps between its marks, so its centre is a mean and needn't be a level. Weight in a distant band can pull a mark far out, and the centre too.", "In reality the 5f states of U are much changed by spin–orbit coupling and by correlation, which are left out, so their figures are only a rough guide.", "The shares of the highest filled and the lowest empty state are means over any states that are degenerate with them. Those within 0.3 eV can differ, since a flatter band nearby can outweigh that state.", "The rest of the states lies in shells that aren't named, such as most elements' outer s, or in no orbital, as between the atoms. Most metals' empty p shells aren't projected on, so their neighbours' counts and shares take in part of that weight.", "The d shell of U is wide enough to take in part of the neighbours' states, so its weight in the filled states can be too high.", "These states are calculated without spin–orbit coupling, which would split Rb 4p.", "The remaining notes are on the crystal's structure and ground state.", "A partly filled 5f shell has several states in r²SCAN, and a calculation can end in one that is up to 0.1 eV per atom above the lowest, with another gap and another ranking of the magnetic orders.", "The ground state's moments on uranium are the spins alone, without the orbital moments that spin–orbit coupling brings. The real moments on uranium, and their order, may be quite different, or they may vanish.", "r²SCAN puts the filled 5f levels of uranium too high and the empty ones too low, so the real gap may be much wider than r²SCAN's.", "r²SCAN+rVV10 can choose the wrong magnetic order, or give one to a crystal that really has none."], "caution": "The crystal's structure or ground state is in some doubt; see the notes after the results.", "values": {"filled_shells": {"Rb 4p": {"electrons_per_atom": 6.0, "centre_eV": -11.31, "lower_mark_eV": -11.5, "upper_mark_eV": -11.2}, "Ag 4d": {"electrons_per_atom": 9.7, "centre_eV": -4.68, "lower_mark_eV": -5.5, "upper_mark_eV": -2.3}, "U 6d": {"electrons_per_atom": 2.4, "centre_eV": null, "lower_mark_eV": null, "upper_mark_eV": -2.3}, "U 5f": {"electrons_per_atom": 2.9, "centre_eV": -0.93, "lower_mark_eV": -2.7, "upper_mark_eV": -0.2}, "S 3p": {"electrons_per_atom": 4.7, "centre_eV": -3.1, "lower_mark_eV": -5.2, "upper_mark_eV": -1.6}}, "shares_within_0.3_eV_of_the_valence_band_top_percent": {"U 5f": 85, "S 3p": 10, "U 6d": 2, "Ag 4d": 1, "the rest": 2}, "shares_within_0.3_eV_of_the_conduction_band_bottom_percent": {"U 5f": 84, "S 3p": 7, "U 6d": 4, "Ag 4d": 1, "the rest": 3}, "shares_of_the_highest_filled_state_percent": {"U 5f": 81, "S 3p": 17, "Ag 4d": 1, "the rest": 1}, "shares_of_the_lowest_empty_state_percent": {"U 5f": 88, "S 3p": 5, "U 6d": 2, "Ag 4d": 1, "the rest": 4}}, "structure": {"cell": {"a": 4.108, "b": 14.315, "c": 10.503}, "sites": [["Rb", "4c", 0, 0.2587, 0.25], ["Ag", "4c", 0, 0.5461, 0.25], ["U", "4a", 0, 0, 0], ["S", "4c", 0, 0.9408, 0.25], ["S", "8f", 0, 0.376, 0.5401]], "relaxed_in": "r²SCAN+rVV10", "starting_structure": "a measured one from the Crystallography Open Database"}, "ground_state": {"method": "r²SCAN+rVV10", "program": "our DFT code", "energy_above_hull_meV_per_atom": 0, "magnetic_order": "antiferromagnetic"}, "notes_on_the_results": {"notes": ["Part of U 6d lies far down, among the s bands, which pull its lower mark down to −13.0 eV, and can pull its centre too, which comes out at −5.02 eV, so neither is given as a value.", "The highest energy at which Rb 4p holds most of the states is −11.12 eV, and the next band begins 5.30 eV above that.", "The remaining notes are on the crystal's structure and ground state.", "In its magnetic order, a distortion shifts atoms by up to 0.01 Å, which is averaged out in the structure that is given."]}, "run_times": {"this_property": ["Our DFT code, r²SCAN+rVV10 single point with density of states (12 atoms, 192 k-points, 1,176-point k-mesh for the density of states, spin-polarised): 6.5 min on 16 vCPUs (AMD EPYC)."]}}